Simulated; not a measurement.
{"formula": "TiAg", "space_group": "P4/nmm", "property": "core-level shift in X-ray photoemission", "of": {"line": "Ti 2p", "reference": "titanium, in space group 194"}, "method": {"name": "r²SCAN without spin–orbit coupling, with a core electron lifted to the Fermi level on one atom in a supercell of 32 atoms, and the valence electrons relaxed (ΔSCF). Our own script subtracts the reference crystal's result", "program": "VASP 6.6.1", "known_error": "In our tests on 43 lines of metals it missed the measured shifts by 0.3 eV on average, and Pd's and Pt's in intermetallics were about 0.6 too high."}, "notes": ["A positive shift is a higher binding energy than the reference's. The initial-state part is from the level's depth in the ground state, and the screening part is positive where the hole is screened less well than in the reference. Satellites, vibrations and surfaces are left out.", "The level's depth is from the crystal's own cell, and the screening part from two runs of the supercell with the same settings, with the hole and without. There the hole's atom is a species of its own, and the others may have softer PAW files.", "The reference was calculated at its measured structure."], "values": {"binding_energy_from_the_fermi_level_eV": 453.96, "binding_energy_shift_eV": 0.16, "initial_state_part_eV": 0.12, "screening_part_eV": 0.04, "counted_from": "the Fermi level", "reference_counted_from": "the Fermi level"}, "structure": {"origin_choice": 2, "cell": {"a": 2.898, "c": 8.16}, "sites": [["Ti", "2c", 0.25, 0.25, 0.1158], ["Ag", "2c", 0.25, 0.25, 0.6273]], "relaxed_in": "r²SCAN", "starting_structure": "a calculated one from the Materials Project"}, "ground_state": {"method": "r²SCAN", "program": "our DFT code", "energy_above_hull_meV_per_atom": 0, "magnetic_order": "none"}, "run_times": {"this_property": ["VASP, r²SCAN ground state with its core levels, 2 runs: 37 s (2 atoms, 6,776 k-points) and 80 s (4 atoms, 3,072 k-points) on 16 vCPUs (AMD EPYC).", "VASP, r²SCAN ΔSCF core-level binding energy from a ground state and a core-hole run, 2 runs: 8.3 min (36 atoms, 4×4×4 k-mesh) and 11 min (32 atoms, 75 k-points) on 16 vCPUs (AMD EPYC).", "Together these used 5.7 vCPU-hours.", "Its runs, timed or not, include those on its reference."]}}